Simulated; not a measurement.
{"formula": "NbCoIrZn", "space_group": "F-43m", "property": "Bader charges", "method": {"name": "r²SCAN, with Bader's analysis of the density", "program": "our DFT code", "known_error": "In our tests on over 100 crystals, our DFT code's and VASP's mean charges of an element differed by 0.01 e in the median, and by about 0.3 e at most, in perchlorates, where our DFT code's match a calculation with all the electrons."}, "notes": ["A Bader charge is not an oxidation state: in a salt it's usually smaller, and in an alloy it also counts how the atoms share the space.", "Our own script averages the atoms' charges, and gives any maximum of the density on a bond between two like atoms of a non-metal or metalloid to those atoms.", "Electrons between the atoms, as in an electride, count as an atom's unless the density has a maximum there.", "The values leave out spin–orbit coupling.", "The remaining notes are on the crystal's structure and ground state.", "r²SCAN can give a metal moments that are too large, or that the real one lacks, and can choose the wrong order."], "caution": "The crystal's structure or ground state is in some doubt; see the notes after the results.", "structure": {"cell": {"a": 6.098}, "sites": [["Nb", "4a", 0, 0, 0], ["Co", "4c", 0.25, 0.25, 0.25], ["Ir", "4d", 0.75, 0.75, 0.75], ["Zn", "4b", 0.5, 0.5, 0.5]], "relaxed_in": "r²SCAN", "starting_structure": "a calculated one from the Open Quantum Materials Database"}, "values": {"mean_charges_e": {"Nb": 1.37, "Co": -0.12, "Ir": -1.53, "Zn": 0.28}, "mean_basin_volumes_Å3": {"Nb": 12.5, "Co": 12.5, "Ir": 20.5, "Zn": 11.2}}, "ground_state": {"method": "r²SCAN", "program": "our DFT code", "energy_above_hull_meV_per_atom": 0, "magnetic_order": "antiferromagnetic"}, "notes_on_the_results": {"notes": ["The remaining notes are on the crystal's structure and ground state.", "In its magnetic order, a distortion strains the crystal by up to 0.4%, which is averaged out in the structure that is given."]}, "run_times": {"this_property": ["Our DFT code, r²SCAN single point with Bader charges (8 atoms, 768 k-points, spin-polarised): 2.8 min on 4 vCPUs (Intel Xeon)."]}}